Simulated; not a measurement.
{"formula": "Ti2TaW6", "space_group": "C2/m", "property": "plasma frequency and Fermi velocity", "method": {"name": "r²SCAN", "program": "The DFT code and BoltzTraP2 26.3.1", "known_error": "In our tests on 28 metals, its plasma frequencies missed the measured ones by 13% in the median and were mostly too high, most of all in the magnets Fe and FeSn, at 1.7 and 2.6 times the measured."}, "notes": ["BoltzTraP2 interpolated the bands from 8938 irreducible k-points. The sums over the Fermi surface are at 300 K, without spin–orbit coupling. The plasma frequency is Drude's, unscreened. All electrons are taken to have one mean free path λ, which isn't calculated. Correlations that make electrons heavier are left out."], "structure": {"cell": {"a": 13.127, "b": 4.473, "c": 5.274, "beta": 110.83}, "sites": [["Ti", "4i", 0.1139, 0, 0.567], ["Ta", "2a", 0, 0, 0], ["W", "4i", 0.2253, 0, 0.124], ["W", "4i", 0.3345, 0, 0.6716], ["W", "4i", 0.4458, 0, 0.226]], "relaxed_in": "r²SCAN", "starting_structure": "a calculated one from the Alexandria database"}, "values": {"plasma_frequency_eV": 4.6, "rms_fermi_velocity_1e5_m_per_s": 3.93, "resistivity_times_mean_free_path_1e-16_ohm_m2": 10.0, "lowest_plasma_frequency_eV": 4.27, "highest_plasma_frequency_eV": 5.02, "resistivity_times_mean_free_path_along_best_axis_1e-16_ohm_m2": 8.45, "resistivity_times_mean_free_path_along_worst_axis_1e-16_ohm_m2": 11.4}, "ground_state": {"method": "r²SCAN", "program": "dft", "energy_above_hull_meV_per_atom": 29, "magnetic_order": "none"}, "notes_on_the_results": {"notes": ["The plasma frequency is 5.02 eV at 6° from a, 4.49 along b and 4.27 at 6° from the normal to the ab plane, with a root mean square of 4.60. On their own k-mesh, these sums have 0.84 states per eV and atom at the Fermi level.", "The resistivity times λ is 8.45 × 10⁻¹⁶ Ω m² at 8° from a, 10.8 along b and 11.4 at 8° from the normal to the ab plane, with a harmonic mean of 10.0."]}, "run_times": {"this_property": ["r²SCAN single point with band energies, 16 runs (9 atoms, 320 k-points): from 12 s (bands at 164 k-points) to 30 s (bands at 1,489 k-points) on 16 vCPUs (AMD EPYC), summing to 5.8 min.", "BoltzTraP2, band interpolation and Boltzmann transport, 4 runs (9 atoms, 7 bands): from 6 s (164 irreducible k-points) to 54 s (3,094 irreducible k-points) on 4 vCPUs (AMD EPYC), summing to 77 s.", "BoltzTraP2, band interpolation and Boltzmann transport (9 atoms, 7 bands, 8,938 irreducible k-points): 3.4 min on 32 vCPUs (Intel Xeon).", "Together these used 3.4 vCPU-hours."]}}